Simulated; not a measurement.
{"formula": "C5H5AgN2O4", "space_group": "C2/c", "property": "band gap", "method": {"name": "HSE06, without phonons or spin–orbit coupling, but for the values that name the coupling", "program": "dft", "known_error": "In our tests on 80 compounds of Cu or Ag, HSE06 missed the measured gap by 0.35 eV on average, and was usually too narrow."}, "notes": ["Coordinates of k are in the reciprocal axes of the conventional cell."], "caution": "The crystal's structure or ground state is in some doubt; see the notes after the results.", "values": {"band_gap_eV": 3.99, "gap_type": "indirect", "valence_top_at": "zone-boundary point k = (1, 0, 0)", "conduction_bottom_at": "zone-boundary point k = (0.5, 0.5, 0)", "least_direct_gap_eV": 4.18, "least_direct_gap_at": "zone-boundary point k = (0.5, 0.5, 0)", "band_gap_with_spin_orbit_eV": 3.97}, "structure": {"cell": {"a": 18.781, "b": 3.485, "c": 21.28, "beta": 103.65}, "sites": [["Ag", "8f", 0.0599, 0.1289, 0.0507], ["C", "8f", 0.061, 0.6005, 0.8514], ["C", "8f", 0.086, 0.4786, 0.9166], ["C", "8f", 0.1043, 0.5549, 0.8088], ["C", "8f", 0.1574, 0.3156, 0.9341], ["C", "8f", 0.1982, 0.2766, 0.8892], ["O", "8f", 0.0461, 0.5131, 0.9577], ["O", "8f", 0.1006, 0.1036, 0.6792], ["O", "8f", 0.1509, 0.275, 0.6013], ["O", "8f", 0.2019, 0.4324, 0.7006], ["N", "8f", 0.1512, 0.2691, 0.6616], ["N", "8f", 0.1714, 0.3942, 0.8278], ["H", "8f", 0.0074, 0.2677, 0.3364], ["H", "8f", 0.0889, 0.3568, 0.2587], ["H", "8f", 0.1784, 0.2148, 0.9832], ["H", "8f", 0.201, 0.3579, 0.7936], ["H", "8f", 0.2521, 0.1463, 0.8991]], "relaxed_in": "r²SCAN+rVV10", "starting_structure": "a measured one from the Crystallography Open Database"}, "ground_state": {"method": "r²SCAN+rVV10", "program": "dft", "energy_above_hull_meV_per_atom": 442, "band_gap_eV": 2.86, "magnetic_order": "none"}, "notes_on_the_results": {"notes": ["The gap with spin–orbit coupling is HSE06's, less the 0.02 eV that the coupling takes from the gap in r²SCAN on this structure.", "The remaining notes are on the crystal's structure and ground state.", "The crystal's relaxation moved far from the starting structure.", "Its volume ends 7% smaller than in the measured structure from which it began. The calculation leaves out thermal and zero-point expansion."]}, "run_times": {"this_property": ["HSE06 single point with band energies (68 atoms, 20 k-points, bands at 4 k-points): 94 s on 32 vCPUs (AMD EPYC).", "r²SCAN single point, 2 runs (68 atoms): 9 s (20 k-points) and 40 s (90 k-points) on 16 vCPUs (AMD EPYC).", "r²SCAN single point with band energies, 3 runs (68 atoms, 20 k-points): from 23 s (bands at 30 k-points) to 34 s (bands at 52 k-points) on 16 vCPUs (AMD EPYC), summing to 90 s.", "r²SCAN+SOC single point with band energies (68 atoms, 20 k-points, with a search for the band edges over many further k-points): 53 s on 16 vCPUs (AMD EPYC).", "Together these used 1.7 vCPU-hours.", "Of these, the runs added for a study of the band edges with spin–orbit coupling (methods run: r²SCAN, r²SCAN+SOC) used 51 vCPU-minutes.", "A calculation may also rest on runs that weren't added for it."]}}